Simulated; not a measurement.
{"formula": "BaAg2GeTe3S", "space_group": "P1", "property": "Seebeck coefficient against doping and temperature", "of": {"carriers": "electrons"}, "method": {"name": "Boltzmann equation at a constant relaxation time, on r²SCAN's bands with spin–orbit coupling and without rVV10", "program": "The DFT code and BoltzTraP2 26.3.1", "known_error": "In our tests on 18 doped crystals with gaps under 1 eV in r²SCAN, it missed 76 measured coefficients by 24 μV/K in the median, and nine in ten by under 100."}, "notes": ["BoltzTraP2 interpolated the bands from 310 k-points that symmetry leaves distinct, and misses further points near the edges by about 2 meV.", "The undoped values hang on the gap, and the coefficient above all on the assumption that electrons and holes have the same relaxation time. At 300 K they hold only for a perfect crystal, since a real one's defects can outnumber so few carriers.", "Each mass is that of one parabolic band with as many electrons and the same conductivity or Seebeck coefficient. Those are of the electrons alone, and count the undoped crystal's own among them.", "The values without an axis are for grains of all orientations side by side. In so low a symmetry the axes are the conductivity's principal ones, which are found anew at each doping and temperature.", "While one sign of carrier conducts, the coefficient depends on how the relaxation time changes with energy, and not on its length. The second set of values has scattering in proportion to the density of states, which in doped crystals missed measurements by more, nearly always falling short, and sometimes had the wrong sign.", "Doping only moves the Fermi level in the static crystal's bands, which is crude at 10²¹ per cm³. Phonon drag and polarons are left out, and whether the crystal can be so doped or so heated isn't calculated.", "The remaining notes are on the crystal's structure and ground state.", "r²SCAN+rVV10 puts Cu's and Ag's filled d levels too high, so such a compound's gap is typically 0.6 to 1.1 eV too narrow, and can close."], "caution": "Some of these results are doubtful; see the notes after them.", "values": {"net_doping_per_cm3": [1e+18, 1e+19, 1e+20, 1e+21], "seebeck_coefficient_microvolt_per_K": {"300 K": [-394, -207, -63, -33], "600 K": [-94, -255, -120, -55], "900 K": [-36, -134, -167, -72]}, "seebeck_coefficient_with_scattering_by_density_of_states_microvolt_per_K": {"300 K": [-353, -168, -36, -6], "600 K": [-137, -216, -70, 12], "900 K": [-76, -133, -97, 17]}, "seebeck_coefficient_by_axis_microvolt_per_K": {"best conducting": {"300 K": [-396, -207, -62, -38], "600 K": [-62, -258, -120, -65], "900 K": [-7, -130, -172, -84]}, "second": {"300 K": [-393, -206, -64, -36], "600 K": [-96, -259, -123, -57], "900 K": [-37, -146, -174, -71]}, "third": {"300 K": [-394, -209, -63, -8], "600 K": [-142, -245, -114, -20], "900 K": [-83, -125, -149, -35]}}, "conductivity_over_relaxation_time_1e18_per_ohm_m_s": {"300 K": [0.059, 0.59, 5.6, 35], "600 K": [0.25, 0.62, 5.3, 33], "900 K": [0.98, 1.1, 4.9, 30]}, "conductivity_over_relaxation_time_by_axis_1e18_per_ohm_m_s": {"best conducting": {"300 K": [0.075, 0.76, 7.1, 49], "600 K": [0.33, 0.78, 6.7, 46], "900 K": [1.3, 1.4, 6.3, 43]}, "second": {"300 K": [0.057, 0.56, 5.4, 40], "600 K": [0.24, 0.59, 5.2, 37], "900 K": [0.94, 1.1, 4.9, 33]}, "third": {"300 K": [0.044, 0.44, 4.3, 15], "600 K": [0.2, 0.47, 4.0, 15], "900 K": [0.73, 0.86, 3.5, 14]}}, "undoped_seebeck_coefficient_microvolt_per_K": {"300 K": -40, "600 K": -25, "900 K": -23}, "undoped_seebeck_coefficient_with_scattering_by_density_of_states_microvolt_per_K": {"300 K": -123, "600 K": -88, "900 K": -68}, "undoped_seebeck_coefficient_by_axis_microvolt_per_K": {"best conducting": {"300 K": 36, "600 K": 20, "900 K": 9}, "second": {"300 K": -42, "600 K": -21, "900 K": -23}, "third": {"300 K": -176, "600 K": -112, "900 K": -77}}, "undoped_conductivity_over_relaxation_time_1e18_per_ohm_m_s": {"300 K": 0.0076, "600 K": 0.24, "900 K": 0.97}, "undoped_conductivity_over_relaxation_time_by_axis_1e18_per_ohm_m_s": {"best conducting": {"300 K": 0.01, "600 K": 0.32, "900 K": 1.3}, "second": {"300 K": 0.007, "600 K": 0.23, "900 K": 0.93}, "third": {"300 K": 0.0056, "600 K": 0.18, "900 K": 0.72}}, "undoped_carriers_of_each_sign_per_cm3": {"300 K": 7.1e+16, "600 K": 2.4e+18, "900 K": 1e+19}, "fermi_level_above_the_conduction_band_bottom_eV": {"300 K": [-0.06, 0.01, 0.16, 0.49], "600 K": [-0.11, -0.04, 0.14, 0.48], "900 K": [-0.11, -0.08, 0.11, 0.45]}, "conductivity_mass_in_electron_masses": {"300 K": [0.48, 0.48, 0.5, 0.81], "600 K": [0.5, 0.5, 0.53, 0.86], "900 K": [0.54, 0.54, 0.58, 0.93]}, "seebeck_mass_in_electron_masses": {"300 K": [0.48, 0.48, 0.46, 1.1], "600 K": [0.47, 0.47, 0.48, 0.93], "900 K": [0.51, 0.51, 0.54, 0.82]}, "highest_power_factor_over_relaxation_time_1e10_W_per_m_K2_s": {"300 K": 4.4, "600 K": 11, "900 K": 18}, "doping_at_that_power_factor_per_cm3": {"300 K": 7e+20, "600 K": 7e+20, "900 K": 6e+20}, "seebeck_coefficient_at_that_power_factor_microvolt_per_K": {"300 K": -40, "600 K": -65, "900 K": -93}, "with_a_coefficient_of_at_least_100_microvolt_per_K": {"highest_power_factor_over_relaxation_time_1e10_W_per_m_K2_s": {"300 K": 2.8, "600 K": 7.6, "900 K": 18}, "doping_at_that_power_factor_per_cm3": {"300 K": 3e+19, "600 K": 8e+19, "900 K": 5e+20}, "seebeck_coefficient_at_that_power_factor_microvolt_per_K": {"300 K": -134, "600 K": -131, "900 K": -100}}, "gap_of_these_bands_eV": 0.26}, "structure": {"cell": {"a": 6.524, "b": 7.013, "c": 6.829, "alpha": 114.2, "beta": 114.47, "gamma": 98.97}, "sites": [["Ag", "1a", 0, 0, 0], ["Ag", "1a", 0.2542, 0.241, 0.8432], ["Ba", "1a", 0.2477, 0.6668, 0.5414], ["Ge", "1a", 0.6744, 0.2162, 0.5119], ["Te", "1a", 0.6694, 0.2011, 0.1248], ["Te", "1a", 0.7518, 0.8579, 0.4951], ["Te", "1a", 1.0478, 0.5688, 0.9251], ["S", "1a", 0.3159, 0.2054, 0.4721]], "relaxed_in": "r²SCAN+rVV10", "starting_structure": "a calculated one from the Open Quantum Materials Database"}, "ground_state": {"method": "r²SCAN+rVV10", "program": "dft", "energy_above_hull_meV_per_atom": 49, "magnetic_order": "none"}, "notes_on_the_results": {"notes": ["The undoped crystal's own electrons and holes change the coefficient by 10 μV/K or more up to 10¹⁹ per cm³ at 600 K and up to 10¹⁹ at 900 K, and the second set's often at heavier doping and lower temperature too. Those values hang on the gap, and on giving electrons and holes the same relaxation time. r²SCAN usually makes a gap too narrow. HSE06 gives these bands a gap of 0.65 eV.", "The bands have a gap of 0.26 eV, against a gap of 0.25 eV without spin–orbit coupling.", "Within 0.3 eV of their bottom, the conduction bands have minima at the zone-boundary point k = (0.5, 0.5, −0.5) (one valley). Here k is in the reciprocal axes of the conventional cell. Valleys with a barrier of under 15 meV between them count as one.", "The highest power factor is sought among the dopings of 10¹⁷ to 10²¹ per cm³ that give the coefficient the carriers' own sign, and leave the Fermi level within 0.5 eV of the gap. At 300, 600 and 900 K its coefficient is under 100 μV/K in size, so the carriers' own conduction of heat would leave a poor thermoelectric.", "The remaining notes are on the crystal's structure and ground state.", "The crystal's relaxation moved far from the starting structure."]}, "run_times": {"this_property": ["r²SCAN single point (8 atoms, 48 k-points): 16 s on 4 vCPUs (AMD EPYC).", "r²SCAN single point (8 atoms, 180 k-points): 12 s on 16 vCPUs (AMD EPYC).", "r²SCAN single point with band energies (8 atoms, 100 k-points, bands at 301 k-points): 27 s on 16 vCPUs (AMD EPYC).", "r²SCAN single point with band energies, 2 runs (8 atoms, 100 k-points): 30 s (bands at 15 k-points) and 32 s (bands at 24 k-points) on 4 vCPUs (AMD EPYC).", "r²SCAN+SOC single point with band energies, 3 runs (8 atoms, 96 k-points): from 65 s (bands at 121 k-points) to 79 s (bands at 117 k-points) on 16 vCPUs (Intel Xeon), summing to 3.7 min.", "BoltzTraP2, band interpolation and Boltzmann transport (8 atoms, 6 bands, 310 irreducible k-points): 7 s on 4 vCPUs (AMD EPYC).", "BoltzTraP2, band interpolation and search for valleys (8 atoms, 6 bands, 310 irreducible k-points): 5 s on 4 vCPUs (AMD EPYC).", "Together these used 76 vCPU-minutes."]}}